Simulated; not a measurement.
{"formula": "TiTe3O8", "space_group": "Ia-3", "property": "relaxed structure and formation energy", "method": {"name": "r²SCAN", "program": "our DFT code", "known_error": "On oxides and halides in our tests, it missed measured formation enthalpies by 0.07 eV per atom and volumes by 1% on average. Its competing phases and elements may have used any of our builds. Put on one zero, their energies agreed within 0.13 meV per atom in nine of ten, but about one magnetic run in fifty ended in another state."}, "notes": ["A learned potential took the relaxation's first steps, and DFT finished it. No distortion of lower symmetry was looked for, except any that an order of spins or orbitals brings, so the crystal may be unstable against one.", "The values with spin–orbit coupling rest on a further run, with no atom moved. All the others leave it out. In our tests on six compounds, our DFT code and VASP differed by 0.01 eV per atom on average in the coupling's effect on the formation energy.", "The hull is built from a list of measured and predicted phases of these elements, in the same method. Most of those were relaxed by a learned potential and then loosely by DFT, which in a few left the potential's cell as it was.", "In our tests the cohesive energies of 22 transition metals missed by 0.4 eV per atom on average, and a compound carries its elements' errors in proportion.", "A label such as O1 counts that element's sites, in the structure's order.", "Our list of phases has no other structure of this formula, so none was compared.", "In a wide-gap oxide of Ti, V, Nb, Ta, Mo or W, the gap in r²SCAN is typically 0 to 15% below the measured edge of absorption, by our tests."], "values": {"formation_energy_eV_per_atom": -1.645, "energy_above_hull_meV_per_atom": 0, "cohesive_energy_eV_per_atom": 4.5, "band_gap_eV": 3.16, "gap_is_direct": true, "least_direct_gap_eV": 3.16, "density_g_per_cm3": 5.48, "volume_Å3_per_atom": 14.1, "magnetic_order": "none", "formation_energy_with_spin_orbit_eV_per_atom": -1.631, "band_gap_with_spin_orbit_eV": 3.11, "least_direct_gap_with_spin_orbit_eV": 3.11, "dimensions_of_bonding": 3, "is_polar": false, "nearest_neighbours_Å": {"Te–O": 1.88, "Ti–O": 1.96}, "neighbours": {"Ti": "6 O at 1.96 Å [TiO₆ octahedron]", "Te": "4 O (2 at 1.88 and 2 at 2.13 Å, the nearest two 101° apart)", "O1": "3 Te at 2.13 Å", "O2": "1 Te at 1.88 Å and 1 Ti at 1.96 Å (Te–O–Ti 138°)"}, "lowest_mixture_of_other_formulas": [{"formula": "TeO2", "space_group": "P4_32_12", "share_of_atoms": 0.75, "formation_energy_eV_per_atom": -1.056, "structure_is_from": "the Materials Project"}, {"formula": "TiO2", "space_group": "I4_1/amd", "share_of_atoms": 0.25, "formation_energy_eV_per_atom": -3.326, "structure_is_from": "the Materials Project"}], "energy_above_that_mixture_meV_per_atom": -21}, "measured": ["Measured at an unlisted temperature: a = 10.958 Å (Lu et al., Journal of Materials Chemistry C, 2018; COD 7237046). The relaxed volume is 2.9% larger. In the measured cell, the relaxed fractional coordinates put every atom within 0.05 Å of its measured place.", "Measured: density 5.57 g/cm³ (winstanleyite, measured specific gravity).", "Measured: volume 13.73 Å³/atom (diffraction).", "Measured: volume 13.70 Å³/atom (diffraction)."], "structure": {"cell": {"a": 11.061}, "sites": [["Ti", "8a", 0, 0, 0], ["Te", "24d", 0.2071, 0, 0.25], ["O", "16c", 0.1721, 0.1721, 0.1721], ["O", "48e", 0.061, 0.1334, 0.599]], "relaxed_in": "r²SCAN", "before_relaxation": {"source": "a measured one from the Crystallography Open Database", "space_group": "Ia-3", "cell": {"a": 10.958}, "sites": [["Ti", "8a", 0, 0, 0], ["Te", "24d", 0.2109, 0, 0.25], ["O", "16c", 0.1736, 0.1736, 0.1736], ["O", "48e", 0.0619, 0.1319, 0.6025]]}}, "notes_on_the_results": {"notes": ["Through its 6 O, Ti shares corners with 6 Te. Through its 4 O, Te shares corners with 2 Ti and 4 Te (Te–O–Te 117°).", "The formation energy is relative to ω-Ti (lower in r²SCAN than its usual form), trigonal Te and O₂ molecules.", "The TiO₂ in the mixture lies 14 meV per atom below its usual form, which is in space group P4_2/mnm (COD 9001681).", "The relaxed crystal is itself among the listed phases, one from the Materials Project, and the Materials Project or the COD lists a sample in its space group.", "No moments survive from a start with parallel spins.", "The band gap is direct, at Γ. The valence bands are as high at a point near k = (0.27, 0, 0), to within 0.01 eV. Here k is in the reciprocal axes of the conventional cell."]}, "run_times": {"relaxation_and_ground_state": ["The learned potential PET-MAD, first guess at the structure, which DFT may not use (48 atoms): 12 s on 4 vCPUs (AMD EPYC).", "Our DFT code, r²SCAN single point (48 atoms, 3×3×3 k-mesh, spin-polarised): 11 s on 16 vCPUs (Intel Xeon).", "Our DFT code, r²SCAN single point, 2 runs (48 atoms): 16 s (2×2×2 k-mesh) and 31 s (4×4×4 k-mesh) on 4 vCPUs.", "Our DFT code, r²SCAN relaxation (48 atoms, 3×3×3 k-mesh, 6 steps): 27 s on 4 vCPUs (AMD EPYC).", "Our DFT code, r²SCAN single point with band energies, 2 runs (48 atoms, 3×3×3 k-mesh): 11 s (bands at 12 k-points) and 21 s (bands at 25 k-points) on 16 vCPUs (AMD EPYC).", "Our DFT code, r²SCAN+SOC single point with band energies (48 atoms, 2×2×2 k-mesh, bands at 8 k-points): 27 s on 16 vCPUs (AMD EPYC).", "Together these used 24 vCPU-minutes."]}}